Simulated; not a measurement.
{"material": "amorphous WO₃", "defect": "Co in place of W", "method": "These results are calculated by density functional theory, in the hybrid HSE06 unless a key names another functional. The film is modelled by 6 periodic cells, with no surface, which were chosen from 7 for a low energy and a wide gap. First the learned potential PET-MAD-S 1.6 quenched them from the melt at about 70 K/ps, with springs to keep hot anions from pairing. r²SCAN then aged each by keeping whichever of over 100 local disturbances lowered it, and r²SCAN+rVV10 relaxed it to zero stress. Plain r²SCAN then relaxed its atoms once more. Each site is a random W atom of a cell. The film only relaxes about the defect, and isn't melted or annealed with it, so an impurity that was there during growth may be bonded otherwise. Our plane-wave PAW DFT code relaxed each charge at fixed volume and spin, first in r²SCAN (500 eV) from distorted starts and from the neighbouring charges' structures, and then in HSE06 (450 eV) from the best of those, at Γ. Spin–orbit coupling and zero-point motion are left out. Charged cells have Kumagai and Oba's correction, and vertical levels that of Gake et al., both in our own code, with the film's dielectric constants from perturbation theory in r²SCAN, at Γ in one to three of its cells.", "known_error": "In our tests, mostly on vacancies, H and main-group guests in oxides and nitrides, a site's thermodynamic level in HSE06 moved by 0.05 eV in VASP at the same structures (root mean square), by 0.2 in a cell four times as large, and by 0.2 with 60% more starts, which moved a mean of six sites by 0.1. Most hardly moved, and a few by 1 eV or more. Those starts moved HSE06's vertical levels by 0.4 eV, and formation energies in both HSE06 and r²SCAN by 0.2, apart from two sites in Si₃N₄. Where we compared them, HSE06's gaps of such cells lay from about 1.5 eV under measured ones (SiO₂ and AlN) to about 1 over (Nb₂O₅), so whether a level near an edge is in a real film's gap isn't settled.", "check_against_measurements": "In HSE06, eleven vertical levels in amorphous oxides were 0.9 eV from measured absorption, photoemission and detrapping energies (root mean square), which misses our bar of 0.6, though an absorption also has the attraction that these leave out. The error in a change was 1.2 eV, against 2.1 for predicting none. HSE06's thermodynamic levels in two silicate glasses failed against redox potentials in melts: under 80% of pairs were in order, and changes were worse than predicting none. A melt compensates each charge and these cells don't, and the errors follow the defect's charge, by about 1 eV for each unit.", "definitions": "A level is the Fermi level at which two relaxed charges are equal in energy, whatever barrier lies between them. A vertical level keeps the atoms of its first charge, and has no attraction between electron and hole. Each method's edges are its own highest filled and lowest empty levels of the same cell with nothing added. They can be tail states, and they and the film's own traps can lie on the miscoordinated atoms that a fast quench leaves. U is the level at which a charge gains an electron less that at which it loses one. It is given only at sites where every carrier is on or beside the defect, and the spin on the Co changes in both steps with no bond between anions made or broken, so its mean needn't be the difference of the mean levels. A carrier counts as spread if under about half of it lies in a sphere of 15 atoms' volume. So small a cell can't hold a shallow, hydrogen-like state. A state with no unpaired electron is spin-restricted. Each method has its own state of each charge, which is the lowest that it found, except that one with a spread carrier has to be 0.7 eV lower to count, and one with a carrier trapped elsewhere 0.5 eV. Charges that weren't tried can be lower, as the film itself can trap further carriers. A bond is any contact within 0.45 Å of the covalent radii's sum that no third atom bridges at over 80°. Formation energies have the Fermi level at the method's own valence edge, and exchange atoms with fcc Co and bcc W. They leave out what the glass itself gained, where undoing the defect shows a gain. If the Co held all the change, its formal valence would be the charge plus 6. An atom's spin or share is that in its Voronoi cell.", "charges_tried": ["0", "−1", "−2", "−3", "−4"], "charges_left_out_as_too_large_for_the_cell": ["−5"], "site": "5 of 6", "place_angstrom": [4.74, 2.51, 13.33], "bonds_of_the_W_that_was_there_in_r2scan": "O at 1.68, O at 1.82, O at 1.87, O at 1.94, O at 2.03 Å", "the_host_cells_atoms_by_number_of_bonds_in_r2scan": {"O": {"1": 19, "2": 59, "3": 2, "4": 1}, "W": {"4": 2, "5": 11, "6": 14}}, "structure_before_relaxing_made_from_the_r2scan_host": {"lattice_angstrom": [[13.374, -1.443, -0.63], [-1.447, 11.248, -0.849], [-0.595, -0.816, 14.211]], "positions_angstrom": {"O1": [7.93, -0.95, 10.58], "O2": [1.66, 8.28, 4.82], "O3": [2.89, 4.2, 7.18], "O4": [11.06, 7.32, 10.98], "O5": [3.67, 4.47, -1.03], "O6": [5.8, 1.0, 13.65], "O7": [8.21, 0.71, 8.37], "O8": [-0.3, 8.32, -0.33], "O9": [2.09, 5.77, 5.51], "O10": [-0.54, 13.14, 4.36], "O11": [12.19, 4.43, -0.32], "O12": [3.42, 1.21, 6.12], "O13": [3.46, 5.69, 9.43], "O14": [5.84, 3.75, 13.63], "O15": [7.84, 7.04, 8.69], "O16": [6.9, 5.35, 4.56], "O17": [5.08, 8.54, 5.08], "O18": [1.64, 6.69, -0.65], "O19": [-0.4, 6.8, 5.9], "O20": [3.27, 6.13, 12.15], "O21": [5.88, 5.68, 10.24], "O22": [7.92, 1.1, 1.67], "O23": [0.51, 3.39, 12.7], "O24": [0.62, 9.84, 10.34], "O25": [-3.66, 6.85, 10.05], "O26": [6.2, 7.37, 2.68], "O27": [7.21, 4.53, 8.21], "O28": [2.78, 0.08, 9.19], "O29": [3.03, 1.44, 2.77], "O30": [1.18, 8.39, 12.4], "O31": [1.45, 4.8, 10.67], "O32": [3.33, 8.43, 0.15], "O33": [3.04, 2.9, 9.39], "O34": [4.44, 5.93, 4.45], "O35": [-1.07, 6.34, 11.54], "O36": [5.82, 9.74, 0.2], "O37": [1.35, 10.52, 0.43], "O38": [5.23, 7.59, 11.85], "O39": [3.17, 3.33, 4.43], "O40": [10.3, -0.29, 13.79], "O41": [6.89, 9.04, 7.17], "O42": [3.28, 7.71, 6.97], "O43": [6.28, 10.46, 12.46], "O44": [9.88, 5.69, 12.91], "O45": [1.31, 8.28, 1.88], "O46": [0.8, 8.83, 7.28], "O47": [7.24, 1.49, 10.84], "O48": [0.71, 10.76, 3.5], "O49": [3.08, -0.27, 13.44], "O50": [-1.12, 8.32, 9.1], "O51": [8.71, 9.03, 11.07], "O52": [9.65, 8.48, 6.99], "O53": [9.69, 0.83, 11.44], "O54": [10.35, 3.34, 11.51], "O55": [5.14, 7.86, 8.94], "O56": [5.92, 6.74, 6.68], "O57": [3.69, 9.47, 12.51], "O58": [5.3, 1.23, 9.15], "O59": [9.88, 8.29, 13.41], "O60": [4.44, -0.23, 11.14], "O61": [8.25, 2.56, 13.21], "O62": [5.25, 0.45, 1.33], "O63": [0.55, 3.44, 8.47], "O64": [4.39, 2.77, 0.71], "O65": [1.24, 6.07, 7.99], "O66": [1.91, 1.93, 0.27], "O67": [0.2, -0.36, 9.06], "O68": [4.63, 2.32, 11.52], "O69": [2.16, 1.4, 11.48], "O70": [-0.5, 0.79, 12.27], "O71": [8.54, 5.88, 6.47], "O72": [5.73, 7.0, 0.08], "O73": [8.07, 6.54, 11.33], "O74": [2.95, 8.22, 10.38], "O75": [3.34, 9.81, 3.1], "O76": [7.71, 7.84, 4.97], "O77": [8.01, 3.16, 5.9], "O78": [7.95, 3.98, 10.74], "O79": [5.28, 4.11, 6.17], "O80": [11.86, 4.17, 8.28], "O81": [4.6, 10.06, 7.61], "W82": [3.67, 4.66, 5.5], "W83": [8.65, 2.47, 11.57], "W84": [8.14, 7.74, 6.88], "W85": [-2.12, 6.05, 13.2], "W86": [4.94, 8.34, 6.91], "W87": [11.49, 5.44, 9.33], "W88": [2.47, 1.43, 4.72], "W89": [1.18, 7.13, 6.41], "W90": [7.0, 0.33, 0.49], "W91": [0.9, 1.63, 12.73], "W92": [4.37, 6.98, 10.23], "W93": [9.6, 7.51, 11.92], "W94": [9.35, -0.67, 12.45], "W95": [2.31, 9.73, 11.35], "W96": [3.53, 1.15, 1.07], "W97": [1.75, 9.27, 3.33], "W98": [6.15, 7.06, 4.34], "W99": [7.21, 4.58, 6.31], "W100": [3.75, 1.37, 10.01], "W101": [1.88, 4.44, 8.73], "W102": [7.6, 5.56, 9.77], "W103": [1.95, 4.88, 12.42], "W104": [5.0, 8.32, -0.67], "W105": [-0.01, 9.82, 8.62], "W106": [1.42, 8.78, -0.11], "W107": [7.07, 0.12, 9.47], "Co108": [4.74, 2.51, 13.33]}}, "gap_in_hse06_ev": 3.59, "gap_in_r2scan_ev": 2.62, "levels": [{"charges": "0/−1", "above_valence_edge_in_hse06_ev": 3.38, "below_conduction_edge_in_hse06_ev": 0.21, "above_valence_edge_in_r2scan_ev": 1.96}, {"charges": "−1/−2", "above_valence_edge_in_hse06_ev": 2.0, "below_conduction_edge_in_hse06_ev": 1.59, "above_valence_edge_in_r2scan_ev": 0.96, "notes_on_hse06": ["Here neither charge is the lowest anywhere in the gap."]}, {"charges": "−2/−3", "above_valence_edge_in_hse06_ev": 2.64, "below_conduction_edge_in_hse06_ev": 0.95, "above_valence_edge_in_r2scan_ev": 2.18}, {"charges": "−3/−4", "above_valence_edge_in_hse06_ev": 3.7, "below_conduction_edge_in_hse06_ev": -0.11, "above_valence_edge_in_r2scan_ev": 3.03, "notes_on_hse06": ["Here it lies above the conduction edge, so charge −4 is at best metastable.", "Here a carrier lies mainly on the film's atoms beyond the defect's first neighbours at charge −4, in a trap that the film has anyway or that the defect made."]}, {"charges": "0/−2", "above_valence_edge_in_hse06_ev": 2.69, "below_conduction_edge_in_hse06_ev": 0.9, "above_valence_edge_in_r2scan_ev": 1.46}, {"charges": "0/−3", "above_valence_edge_in_hse06_ev": 2.67, "below_conduction_edge_in_hse06_ev": 0.92, "above_valence_edge_in_r2scan_ev": 1.7}], "vertical_levels": [{"from_charge": "−1", "to_charge": "0", "above_valence_edge_in_hse06_ev": 0.12, "below_conduction_edge_in_hse06_ev": 3.47}, {"from_charge": "−1", "to_charge": "−2", "above_valence_edge_in_hse06_ev": 3.42, "below_conduction_edge_in_hse06_ev": 0.17}, {"from_charge": "−2", "to_charge": "−3", "above_valence_edge_in_hse06_ev": 3.66, "below_conduction_edge_in_hse06_ev": -0.08, "notes_on_hse06": ["Here it lies within the conduction band."]}, {"from_charge": "−3", "to_charge": "−2", "above_valence_edge_in_hse06_ev": 1.57, "below_conduction_edge_in_hse06_ev": 2.02}], "states_in_hse06": [{"charge": "0", "unpaired_electrons": 3, "carriers": "on or beside the defect", "lowest_of_the_charges_tried_at_fermi_levels": "below 2.67 eV", "formation_energy_in_r2scan_ev": 6.65, "bonds_of_the_added_Co": "O at 1.98, O at 1.98, O at 2.02, O at 2.03, O at 2.21 Å", "new_bonds_between_anions": ["O14–O68 at 1.19 Å"], "atoms_with_most_spin": [{"atom": "Co108", "spin": 2.73}], "other_minima": [{"uncorrected_energy_over_this_in_hse06_ev": 1.93, "unpaired_electrons": 3}], "unpaired_electrons_tried_in_either_method": [1, 3], "starts": {"HSE06": 2, "r²SCAN": 39}, "largest_force_ev_per_angstrom": 0.027, "relaxed_positions_of_atoms_that_moved_over_0.15_angstrom": {"O1": [7.93, -0.51, 10.62], "O2": [1.39, 8.13, 4.79], "O3": [3.14, 4.3, 7.23], "O4": [10.18, 8.77, 12.78], "O5": [4.18, 4.65, -1.03], "O6": [6.15, 1.15, 14.24], "O7": [7.89, 1.01, 8.24], "O8": [-0.21, 8.2, -0.58], "O10": [-0.67, 13.09, 4.17], "O11": [12.0, 4.71, 0.04], "O12": [3.15, 1.11, 6.22], "O13": [3.7, 5.63, 9.51], "O14": [6.24, 3.67, 15.73], "O15": [8.05, 7.17, 8.52], "O16": [6.85, 5.51, 4.43], "O18": [1.84, 6.51, -0.7], "O19": [-0.42, 6.48, 6.05], "O20": [3.39, 6.19, 12.06], "O21": [6.21, 5.95, 10.28], "O22": [7.79, 0.88, 2.28], "O23": [1.12, 3.06, 12.77], "O25": [-3.58, 6.66, 9.48], "O26": [5.9, 7.48, 2.65], "O27": [7.21, 4.74, 8.02], "O28": [2.43, -0.06, 8.95], "O29": [3.12, 1.27, 2.9], "O30": [1.38, 8.44, 12.34], "O31": [1.67, 4.63, 10.67], "O33": [3.04, 2.77, 9.21], "O35": [-1.8, 6.0, 11.7], "O40": [10.5, -0.08, 12.22], "O43": [6.66, 10.56, 13.07], "O44": [9.93, 6.17, 13.44], "O46": [0.64, 8.64, 7.32], "O47": [6.75, 1.81, 10.63], "O48": [0.58, 10.66, 3.51], "O49": [3.0, -0.11, 13.32], "O50": [-0.92, 7.84, 9.42], "O51": [7.82, 8.83, 11.36], "O52": [9.59, 8.76, 6.59], "O53": [8.37, 1.33, 12.41], "O54": [9.42, 3.73, 12.44], "O57": [3.85, 9.87, 12.37], "O58": [5.08, 1.13, 8.88], "O59": [7.84, 7.8, 13.89], "O60": [4.44, -0.23, 10.92], "O61": [6.56, 3.55, 12.81], "O62": [5.22, 0.27, 1.33], "O63": [0.7, 3.49, 8.32], "O64": [4.35, 2.72, 0.93], "O65": [1.4, 6.06, 8.07], "O66": [1.91, 1.77, 0.45], "O67": [-0.07, -0.87, 9.35], "O68": [7.39, 3.98, 15.73], "O69": [2.7, 1.47, 11.38], "O70": [0.14, 0.51, 12.17], "O71": [8.57, 6.07, 6.25], "O72": [5.79, 6.86, 0.04], "O73": [8.78, 6.4, 11.03], "O75": [3.17, 9.67, 3.2], "O76": [7.55, 8.0, 4.82], "O77": [8.17, 3.36, 5.75], "O78": [8.07, 3.93, 10.29], "O79": [5.41, 4.09, 5.99], "O80": [11.97, 3.59, 8.43], "W83": [7.81, 2.9, 11.8], "W84": [8.13, 7.92, 6.65], "W85": [-2.48, 6.22, 13.55], "W87": [11.46, 4.94, 9.29], "W90": [7.15, 0.42, 0.8], "W91": [1.46, 1.28, 12.84], "W93": [8.88, 7.7, 12.55], "W94": [8.91, -0.62, 12.24], "W95": [2.48, 9.78, 11.32], "W96": [3.64, 1.15, 1.18], "W97": [1.57, 9.15, 3.31], "W98": [5.98, 7.16, 4.29], "W99": [7.29, 4.73, 6.15], "W100": [3.46, 1.11, 9.73], "W102": [7.84, 5.71, 9.57], "W103": [2.24, 4.72, 12.45], "W105": [-0.14, 9.46, 8.76], "W107": [6.83, 0.4, 9.37], "Co108": [5.11, 2.83, 14.04]}}, {"charge": "−1", "unpaired_electrons": 2, "carriers": "on or beside the defect", "formation_energy_in_r2scan_ev": 8.61, "correction_included_in_hse06_ev": 0.04, "bonds_of_the_added_Co": "O at 1.73, O at 1.82, O at 1.96, O at 1.97, O at 1.99 Å", "new_bonds_between_anions": ["O5–O14 at 1.38 Å"], "atoms_with_most_spin": [{"atom": "Co108", "spin": 1.83}], "other_minima": [{"uncorrected_energy_over_this_in_hse06_ev": -0.39, "unpaired_electrons": 2, "carriers": "some trapped elsewhere in the film"}, {"uncorrected_energy_over_this_in_hse06_ev": 0.98, "unpaired_electrons": 4}, {"uncorrected_energy_over_this_in_hse06_ev": 1.05, "unpaired_electrons": 4}, {"uncorrected_energy_over_this_in_hse06_ev": 1.09, "unpaired_electrons": 2}], "unpaired_electrons_tried_in_either_method": [0, 2, 4], "starts": {"HSE06": 9, "r²SCAN": 31}, "largest_force_ev_per_angstrom": 0.026, "relaxed_positions_of_atoms_that_moved_over_0.15_angstrom": {"O1": [7.72, -0.69, 10.27], "O2": [1.43, 8.17, 4.8], "O3": [3.2, 4.25, 7.28], "O4": [10.82, 8.52, 12.84], "O6": [6.07, 0.92, 14.02], "O7": [8.13, 0.85, 8.01], "O11": [12.06, 4.74, 0.02], "O12": [3.42, 1.08, 6.01], "O13": [3.83, 5.61, 9.61], "O14": [4.37, 3.93, 13.33], "O15": [8.26, 7.37, 8.33], "O16": [6.94, 5.45, 4.37], "O17": [5.05, 8.56, 4.89], "O18": [1.48, 6.7, -0.71], "O19": [-0.33, 6.53, 6.1], "O20": [3.23, 6.08, 12.35], "O21": [6.4, 6.29, 10.06], "O22": [7.71, 0.98, 2.25], "O24": [0.63, 9.63, 10.43], "O25": [-3.46, 6.75, 9.59], "O26": [5.99, 7.33, 2.49], "O27": [7.43, 4.87, 8.03], "O28": [2.61, 0.02, 9.27], "O31": [1.45, 4.94, 10.61], "O33": [3.04, 2.91, 9.6], "O35": [-1.52, 6.22, 11.73], "O36": [5.75, 9.66, 0.33], "O40": [10.58, 0.22, 14.12], "O41": [6.92, 9.18, 6.88], "O42": [3.34, 7.77, 6.79], "O43": [6.54, 10.49, 13.08], "O44": [9.79, 6.05, 13.27], "O47": [7.21, 1.87, 10.36], "O50": [-0.79, 7.86, 9.27], "O51": [8.62, 9.41, 11.42], "O52": [9.66, 8.88, 6.3], "O53": [9.03, 1.14, 11.99], "O54": [9.78, 3.52, 12.21], "O55": [5.13, 8.03, 8.74], "O56": [6.04, 6.87, 6.47], "O58": [5.12, 1.18, 9.11], "O59": [8.24, 8.2, 13.82], "O60": [4.38, -0.44, 11.07], "O61": [6.91, 3.11, 12.83], "O62": [5.17, 0.32, 1.46], "O63": [0.8, 3.47, 8.29], "O64": [4.43, 2.65, 0.57], "O65": [1.53, 6.09, 8.07], "O67": [0.03, -0.87, 9.35], "O68": [4.52, 1.96, 11.66], "O69": [1.98, 1.22, 11.48], "O70": [-0.7, 0.98, 12.3], "O71": [8.66, 6.14, 6.13], "O73": [8.92, 6.83, 10.9], "O74": [3.05, 8.11, 10.4], "O75": [3.21, 9.66, 3.18], "O76": [7.65, 7.99, 4.6], "O77": [8.21, 3.4, 5.8], "O78": [8.03, 4.32, 10.56], "O79": [5.47, 4.19, 6.08], "O80": [12.1, 3.65, 8.47], "O81": [4.61, 10.17, 7.24], "W83": [8.08, 2.84, 11.57], "W84": [8.23, 8.02, 6.43], "W85": [-2.39, 6.23, 13.49], "W86": [4.97, 8.43, 6.73], "W87": [11.65, 5.06, 9.28], "W90": [7.0, 0.32, 0.88], "W92": [4.57, 7.1, 10.13], "W93": [9.29, 7.87, 12.52], "W94": [9.44, -0.31, 13.0], "W97": [1.61, 9.18, 3.33], "W98": [6.08, 7.09, 4.14], "W99": [7.36, 4.8, 6.15], "W100": [3.73, 1.34, 10.22], "W101": [2.09, 4.42, 8.77], "W102": [8.05, 6.0, 9.47], "W105": [0.13, 9.75, 8.7], "W107": [6.97, 0.31, 9.11], "Co108": [5.19, 2.41, 13.48]}}, {"charge": "−2", "unpaired_electrons": 5, "carriers": "on or beside the defect", "formation_energy_in_r2scan_ev": 9.56, "correction_included_in_hse06_ev": 0.23, "bonds_of_the_added_Co": "O at 1.72, O at 1.90, O at 1.93, O at 1.97, O at 2.05 Å", "atoms_with_most_spin": [{"atom": "Co108", "spin": 3.12}, {"atom": "O14", "spin": 1.4, "from_the_added_atom_angstrom": 1.7, "bonds": "Co at 1.72 Å"}, {"atom": "O68", "spin": 0.11, "from_the_added_atom_angstrom": 1.9, "bonds": "W at 1.78, Co at 1.90 Å"}, {"atom": "O6", "spin": 0.1, "from_the_added_atom_angstrom": 1.9, "bonds": "W at 1.78, Co at 1.93 Å"}], "other_minima": [{"uncorrected_energy_over_this_in_hse06_ev": 0.02, "unpaired_electrons": 3}, {"uncorrected_energy_over_this_in_hse06_ev": 0.13, "unpaired_electrons": 3}, {"uncorrected_energy_over_this_in_hse06_ev": 0.22, "unpaired_electrons": 3}, {"uncorrected_energy_over_this_in_hse06_ev": 1.4, "unpaired_electrons": 5, "carriers": "some trapped elsewhere in the film"}], "unpaired_electrons_tried_in_either_method": [1, 3, 5], "starts": {"HSE06": 7, "r²SCAN": 31}, "largest_force_ev_per_angstrom": 0.037, "relaxed_positions_of_atoms_that_moved_over_0.15_angstrom": {"O1": [7.78, -0.9, 10.34], "O2": [1.5, 8.18, 4.81], "O3": [3.13, 4.28, 7.27], "O4": [10.77, 8.22, 12.95], "O6": [5.79, 0.96, 13.83], "O7": [8.24, 0.69, 8.13], "O10": [-0.66, 13.07, 4.29], "O12": [3.26, 1.05, 6.07], "O13": [3.74, 5.65, 9.56], "O14": [5.78, 3.77, 13.88], "O15": [8.14, 7.17, 8.37], "O16": [6.87, 5.32, 4.39], "O17": [5.05, 8.49, 4.92], "O19": [-0.36, 6.63, 6.09], "O21": [6.27, 6.08, 10.11], "O22": [7.64, 1.15, 1.98], "O24": [0.6, 9.68, 10.38], "O25": [-3.48, 6.73, 9.63], "O26": [5.98, 7.24, 2.52], "O27": [7.34, 4.68, 8.04], "O29": [2.84, 1.39, 2.75], "O35": [-1.23, 6.45, 11.57], "O40": [10.49, 0.05, 14.21], "O41": [6.92, 9.06, 6.9], "O43": [6.41, 10.63, 12.82], "O44": [9.82, 5.68, 13.08], "O47": [7.33, 1.64, 10.53], "O48": [0.55, 10.67, 3.47], "O50": [-0.9, 8.05, 9.1], "O51": [8.6, 9.18, 11.58], "O52": [9.66, 8.63, 6.42], "O53": [9.53, 0.9, 11.72], "O55": [5.15, 7.94, 8.77], "O56": [5.99, 6.76, 6.5], "O59": [8.2, 7.77, 13.92], "O61": [7.93, 2.83, 13.0], "O62": [5.08, 0.36, 1.41], "O63": [0.75, 3.47, 8.36], "O64": [4.24, 2.72, 0.77], "O65": [1.45, 6.09, 8.08], "O66": [1.81, 1.88, 0.18], "O67": [0.12, -0.67, 9.16], "O70": [-0.65, 0.93, 12.21], "O71": [8.6, 5.95, 6.16], "O73": [8.76, 6.68, 10.93], "O75": [3.2, 9.79, 3.21], "O76": [7.64, 7.84, 4.66], "O77": [8.1, 3.22, 5.79], "O78": [8.07, 4.14, 10.54], "O79": [5.38, 4.07, 6.06], "O80": [12.15, 3.8, 8.33], "O81": [4.64, 10.1, 7.32], "W83": [8.56, 2.62, 11.45], "W84": [8.19, 7.82, 6.52], "W86": [4.97, 8.36, 6.75], "W87": [11.66, 5.19, 9.17], "W88": [2.34, 1.34, 4.67], "W90": [6.88, 0.43, 0.67], "W92": [4.49, 7.1, 10.17], "W93": [9.23, 7.58, 12.59], "W94": [9.48, -0.44, 12.95], "W98": [6.06, 6.98, 4.18], "W99": [7.28, 4.64, 6.17], "W100": [3.81, 1.41, 10.17], "W101": [2.03, 4.44, 8.81], "W102": [7.92, 5.78, 9.54], "W105": [0.15, 9.83, 8.62], "W107": [7.06, 0.18, 9.23]}}, {"charge": "−3", "unpaired_electrons": 4, "carriers": "on or beside the defect", "lowest_of_the_charges_tried_at_fermi_levels": "above 2.67 eV", "formation_energy_in_r2scan_ev": 11.74, "correction_included_in_hse06_ev": 0.49, "bonds_of_the_added_Co": "O at 1.64, O at 2.00, O at 2.06, O at 2.12, O at 2.12 Å", "atoms_with_most_spin": [{"atom": "Co108", "spin": 2.83}, {"atom": "O14", "spin": 0.96, "from_the_added_atom_angstrom": 1.6, "bonds": "Co at 1.64 Å"}], "unpaired_electrons_tried_in_either_method": [0, 2, 4], "starts": {"HSE06": 3, "r²SCAN": 23}, "largest_force_ev_per_angstrom": 0.037, "relaxed_positions_of_atoms_that_moved_over_0.15_angstrom": {"O1": [7.73, -0.94, 10.47], "O2": [1.51, 8.19, 4.81], "O3": [3.13, 4.28, 7.24], "O4": [10.77, 8.15, 12.97], "O6": [5.84, 1.01, 13.85], "O12": [3.4, 1.09, 5.99], "O13": [3.71, 5.61, 9.56], "O14": [5.89, 4.02, 13.2], "O15": [8.1, 7.11, 8.49], "O19": [-0.36, 6.59, 6.03], "O21": [6.22, 5.98, 10.17], "O22": [7.67, 1.18, 1.97], "O24": [0.58, 9.65, 10.37], "O25": [-3.5, 6.69, 9.71], "O27": [7.32, 4.63, 8.1], "O29": [2.85, 1.42, 2.72], "O35": [-1.21, 6.42, 11.58], "O40": [10.5, 0.01, 14.21], "O43": [6.43, 10.61, 12.81], "O44": [9.84, 5.62, 13.12], "O47": [7.29, 1.58, 10.7], "O50": [-0.94, 8.0, 9.1], "O51": [8.6, 9.11, 11.64], "O52": [9.65, 8.62, 6.6], "O53": [9.59, 0.83, 11.69], "O59": [8.22, 7.72, 14.01], "O60": [4.33, -0.35, 11.12], "O61": [8.14, 2.72, 13.14], "O62": [5.09, 0.38, 1.39], "O63": [0.72, 3.45, 8.32], "O65": [1.43, 6.06, 8.05], "O66": [1.84, 1.96, 0.14], "O67": [0.09, -0.69, 9.21], "O68": [4.47, 2.14, 11.55], "O69": [1.97, 1.33, 11.4], "O70": [-0.7, 0.92, 12.27], "O71": [8.61, 5.94, 6.26], "O73": [8.7, 6.62, 11.02], "O76": [7.68, 7.86, 4.79], "O78": [8.07, 4.07, 10.63], "O79": [5.39, 4.08, 6.07], "O80": [12.1, 3.75, 8.34], "O81": [4.64, 10.07, 7.43], "W84": [8.19, 7.8, 6.67], "W87": [11.64, 5.14, 9.19], "W90": [6.89, 0.48, 0.65], "W91": [0.76, 1.7, 12.65], "W93": [9.22, 7.51, 12.65], "W94": [9.51, -0.49, 12.95], "W101": [2.02, 4.4, 8.79], "W102": [7.87, 5.69, 9.64], "Co108": [4.86, 2.76, 13.41]}}, {"charge": "−4", "unpaired_electrons": 3, "carriers": "some trapped elsewhere in the film", "formation_energy_in_r2scan_ev": 14.77, "correction_included_in_hse06_ev": 0.74, "bonds_of_the_added_Co": "O at 1.64, O at 2.04, O at 2.07, O at 2.10, O at 2.12 Å", "atoms_with_most_spin": [{"atom": "Co108", "spin": 2.8}, {"atom": "O14", "spin": 1.0, "from_the_added_atom_angstrom": 1.6, "bonds": "Co at 1.64 Å"}, {"atom": "W101", "spin": -0.6, "from_the_added_atom_angstrom": 5.9, "bonds": "O at 1.67, O at 1.96, O at 1.97, O at 2.00, O at 2.00, O at 2.24 Å"}], "unpaired_electrons_tried_in_either_method": [1, 3], "starts": {"HSE06": 3, "r²SCAN": 13}, "largest_force_ev_per_angstrom": 0.019, "relaxed_positions_of_atoms_that_moved_over_0.15_angstrom": {"O1": [7.75, -0.87, 10.25], "O2": [1.52, 8.2, 4.79], "O3": [3.21, 4.28, 7.22], "O4": [10.88, 8.19, 12.68], "O5": [3.78, 4.59, -1.11], "O6": [5.81, 0.89, 13.78], "O7": [8.16, 0.71, 7.99], "O10": [-0.75, 13.03, 4.21], "O11": [12.02, 4.4, -0.28], "O12": [3.16, 1.01, 6.08], "O13": [3.71, 5.66, 9.54], "O14": [5.82, 3.66, 14.63], "O15": [8.13, 7.2, 8.27], "O16": [6.88, 5.36, 4.28], "O17": [5.01, 8.5, 4.86], "O18": [1.7, 6.61, -0.53], "O19": [-0.37, 6.64, 6.05], "O20": [3.26, 6.28, 12.18], "O21": [6.26, 6.08, 10.0], "O22": [7.65, 1.18, 1.95], "O24": [0.6, 9.64, 10.37], "O25": [-3.46, 6.8, 9.59], "O26": [5.88, 7.28, 2.44], "O27": [7.36, 4.71, 7.94], "O29": [2.83, 1.34, 2.78], "O30": [1.22, 8.24, 12.42], "O35": [-1.24, 6.48, 11.56], "O37": [1.3, 10.32, 0.46], "O39": [3.06, 3.2, 4.54], "O40": [10.54, 0.07, 14.21], "O41": [6.89, 9.07, 6.84], "O42": [3.33, 7.68, 6.77], "O43": [6.46, 10.61, 12.82], "O45": [1.31, 8.12, 1.91], "O47": [7.4, 1.67, 10.41], "O48": [0.48, 10.63, 3.45], "O49": [2.99, -0.41, 13.48], "O50": [-0.86, 7.99, 9.05], "O51": [8.65, 9.25, 11.49], "O52": [9.62, 8.66, 6.27], "O53": [9.51, 0.95, 11.74], "O55": [5.12, 7.95, 8.71], "O56": [6.0, 6.77, 6.42], "O59": [8.36, 7.9, 13.86], "O61": [7.85, 2.91, 12.88], "O62": [5.09, 0.31, 1.42], "O63": [0.75, 3.42, 8.3], "O64": [4.18, 2.67, 0.78], "O65": [1.44, 6.09, 8.0], "O66": [1.76, 1.8, 0.21], "O67": [0.12, -0.71, 9.13], "O70": [-0.61, 0.94, 12.17], "O71": [8.57, 5.99, 6.06], "O72": [5.88, 7.04, -0.14], "O73": [8.71, 6.73, 10.86], "O75": [3.17, 9.84, 3.19], "O76": [7.57, 7.88, 4.56], "O77": [8.08, 3.25, 5.68], "O78": [8.09, 4.19, 10.44], "O79": [5.39, 4.11, 5.95], "O80": [12.1, 3.75, 8.34], "O81": [4.61, 10.09, 7.24], "W83": [8.55, 2.68, 11.38], "W84": [8.16, 7.84, 6.39], "W86": [4.95, 8.36, 6.69], "W87": [11.67, 5.18, 9.15], "W88": [2.27, 1.31, 4.66], "W90": [6.87, 0.42, 0.65], "W92": [4.47, 7.12, 10.12], "W93": [9.28, 7.63, 12.46], "W94": [9.51, -0.4, 12.95], "W97": [1.61, 9.2, 3.33], "W98": [5.99, 6.97, 4.09], "W99": [7.24, 4.65, 6.06], "W100": [3.87, 1.46, 10.3], "W101": [2.04, 4.36, 8.81], "W102": [7.91, 5.81, 9.43], "W105": [0.19, 9.86, 8.59], "W106": [1.49, 8.65, -0.08], "W107": [7.02, 0.21, 9.13], "Co108": [4.91, 2.71, 13.65]}}]}